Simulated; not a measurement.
{"formula": "BaPtBi2", "space_group": "Cmcm", "property": "relaxed structure and formation energy", "method": {"name": "r²SCAN+rVV10", "program": "dft", "known_error": "On compounds with a large volume per atom in our tests, it missed measured formation enthalpies by 0.06 eV per atom and volumes by 1.7% on average. Its competing phases and elements may have used one too. Put on one zero, their energies agreed within 0.13 meV per atom in nine of ten, but about one magnetic run in fifty ended in another state."}, "notes": ["A learned potential took the relaxation's first steps, and DFT finished it. No distortion of lower symmetry was looked for, except any that an order of spins or orbitals brings, so the crystal may be unstable against one.", "The values with spin–orbit coupling rest on a further run, with no atom moved. All the others leave it out. In our tests on four compounds of Pb, formation energies lay 0.12 eV per atom below measured enthalpies on average without the coupling, and 0.03 below with it.", "The hull is built from a list of measured and predicted phases of these elements, in the same method. Most of those were relaxed by a learned potential and then loosely by DFT, which in a few left the potential's cell as it was.", "In our tests the cohesive energies of 22 transition metals missed by 0.4 eV per atom on average, and a compound carries its elements' errors in proportion.", "Without spin–orbit coupling, which lowers free atoms of Tl, Pb, Bi and Po, the cohesive energy is too high.", "The states at the Fermi level are averaged over about 0.1 eV.", "A label such as Bi1 counts that element's sites, in the structure's order.", "The formation energy is relative to bcc Ba, fcc Pt and rhombohedral Bi.", "Our list of phases has no other structure of this formula, so none was compared."], "values": {"formation_energy_eV_per_atom": -0.758, "energy_above_hull_meV_per_atom": 0, "cohesive_energy_eV_per_atom": 4.12, "band_gap_eV": 0.0, "states_at_fermi_level_per_eV_per_atom": 0.35, "unenhanced_sommerfeld_coefficient_mJ_per_K2_per_mol_of_atoms": 0.82, "density_g_per_cm3": 10.2, "volume_Å3_per_atom": 30.54, "magnetic_order": "none", "formation_energy_with_spin_orbit_eV_per_atom": -0.706, "band_gap_with_spin_orbit_eV": 0.0, "states_at_fermi_level_with_spin_orbit_per_eV_per_atom": 0.36, "dimensions_of_bonding": 3, "is_polar": false, "nearest_neighbours_Å": {"Pt–Bi": 2.73, "Ba–Bi": 3.65}, "neighbours": {"Ba": "10 Bi at 3.65 to 3.82 Å and 5 Pt (1 at 3.88 and 4 at 3.90 Å)", "Pt": "5 Bi (1 at 2.73, 2 at 2.78 and 2 at 2.81 Å) and 5 Ba (1 at 3.88 and 4 at 3.90 Å)", "Bi1": "1 Pt at 2.73 Å, 2 Bi at 3.09 Å and 6 Ba (4 at 3.78 and 2 at 3.82 Å)", "Bi2": "4 Pt (2 at 2.78 and 2 at 2.81 Å), 4 Bi at 3.59 Å and 4 Ba (2 at 3.65 and 2 at 3.77 Å)"}, "lowest_mixture_of_other_formulas": [{"formula": "BaPt2Bi2", "space_group": "P2_1/m", "share_of_atoms": 0.536, "formation_energy_eV_per_atom": -0.691, "structure_is_by_analogy": true}, {"formula": "Ba2Bi3", "space_group": "Immm", "share_of_atoms": 0.357, "formation_energy_eV_per_atom": -0.952, "structure_is_from": "the Materials Project"}, {"formula": "PtBi2", "space_group": "Pbca", "share_of_atoms": 0.107, "formation_energy_eV_per_atom": -0.274, "structure_is_from": "the Materials Project"}], "energy_above_that_mixture_meV_per_atom": -18}, "structure": {"cell": {"a": 4.996, "b": 19.013, "c": 5.145}, "sites": [["Ba", "4c", 0, 0.1073, 0.25], ["Pt", "4c", 0, 0.3115, 0.25], ["Bi", "4c", 0, 0.455, 0.25], ["Bi", "4c", 0, 0.7477, 0.25]], "relaxed_in": "r²SCAN+rVV10", "before_relaxation": {"source": "a calculated one from the Alexandria database", "space_group": "Cmcm", "cell": {"a": 5.05, "b": 19.293, "c": 5.221}, "sites": [["Ba", "4c", 0, 0.1073, 0.25], ["Pt", "4c", 0, 0.3124, 0.25], ["Bi", "4c", 0, 0.4555, 0.25], ["Bi", "4c", 0, 0.7479, 0.25]]}}, "notes_on_the_results": {"notes": ["The relaxed crystal is itself among the listed phases, one built by analogy with a form of BaPtAs₂.", "No moments survive from a start with parallel spins."]}, "run_times": {"relaxation_and_ground_state": ["The learned potential PET-MAD, first guess at the structure, which DFT may not use (8 atoms): 17 s on 4 vCPUs (Intel Xeon).", "r²SCAN+rVV10 single point, 2 runs (8 atoms): 13 s (189 k-points, light settings) and 18 s (48 k-points, spin-polarised) on 4 vCPUs (AMD EPYC).", "r²SCAN+rVV10 single point, 2 runs (8 atoms): 9 s (384 k-points) and 9 s (189 k-points, spin-polarised, light settings) on 16 vCPUs (AMD EPYC).", "r²SCAN+rVV10 relaxation (8 atoms, 160 k-points, 5 steps): 12 s on 16 vCPUs (AMD EPYC).", "r²SCAN+rVV10 single point with band energies (8 atoms, 216 k-points, bands at 186 k-points): 12 s on 16 vCPUs (AMD EPYC).", "r²SCAN+rVV10 single point with density of states (8 atoms, 72 k-points, 576-point k-mesh for the density of states): 11 s on 16 vCPUs (AMD EPYC).", "r²SCAN+rVV10+SOC single point with density of states (8 atoms, 72 k-points, 576-point k-mesh for the density of states): 24 s on 16 vCPUs (AMD EPYC).", "Together these used 24 vCPU-minutes."]}}